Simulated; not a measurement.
{"material": "amorphous SiO₂/largely crystalline HfO₂ with an oxide layer of 50% Eu and 50% Nb", "family": "dipole layers between amorphous silica and largely crystalline hafnia", "design": {"dopant": "Eu", "codopant": "Nb", "share": 50}, "added_cations_1e14_per_cm2": {"Eu": 3.63, "Nb": 3.63}, "method": "Learned potentials made this structure. NEP89 quenched the two films, and PET-MAD relaxed them, and then, with every mass set to 25 u, melted the middle of the stack at 5000 K, held it at 3200 K for 4.5 ps, cooled it to 1400 K in 9 ps and then to 100 K, and relaxed it. r²SCAN in VASP at 420 eV (PAW, Γ point, dipole correction) then relaxed it for up to 12 steps, towards 0.12 eV/Å. Atoms tagged 0 stayed where the potentials put them, and those tagged 2 moved as one body. A threshold shift is the vacuum step of a blank, which is the same stack with a layer of HfO₂, less this stack's. The learned potential is poor for open 4f shells, so it melted Y in place of Eu, and only the DFT relaxation tells the two apart. There Eu is trivalent, with its 4f electrons held in the core, so their levels are left out of the gap. Our DFT code has no PAW file of Eu, Gd or Yb with 4f in the core, so VASP calculated these cells. The undoped ones are our DFT code's.", "check_against_measurements": "This method missed its check: for six elements, differences between mean shifts were 0.32 V off, where 0.25 was allowed and predicting no change gives 0.44. That supports a large change's direction, and not its size. The other quantities are unchecked. No measured shift was compared for Eu. No measured shift was compared for Nb.", "limits": "There is no silicon channel, gate metal or fixed charge, and the layer was put at the interface by hand. The potentials have no explicit long-range electrostatics. PET-MAD's energies favour large dipoles more than r²SCAN's do, so it probably exaggerates differences between layers. The slab's free faces can set its gap. The melt's height is fixed by an assumed volume for each oxide, which the added thickness mostly repeats.", "note": "This is one small glass. Its step scatters from glass to glass by 0.6 to 1.2 V, depending on the layer, so only the mean of many is a prediction. A state's shares are of its weight inside VASP's PAW spheres, and another division would give other shares.", "zero_of_the_shifts": "The blank only adds HfO₂ to HfO₂, which should shift nothing, yet its vacuum step lies 0.26 ± 0.05 V from that of the stack with no layer, for an unknown cause. So the zero of these shifts is unsure by about that much, and those from the blank were mostly more negative than the measured ones. This layer's mean shift is negative from the blank and positive from the stack with no layer, so the calculation doesn't show which way it moves a threshold.", "threshold_shift_of_all_cells_V": {"mean": -0.213, "standard_error": 0.067, "cells": 127, "mean_from_the_stack_with_no_layer": 0.052}, "r2SCAN": {"vacuum_step_hafnia_less_silica_eV": -1.248, "slab_gap_eV": 3.086, "highest_filled_state_shares": {"O": 0.91, "Si": 0.0, "Hf": 0.02, "Eu": 0.05, "Nb": 0.02}, "lowest_empty_state_shares": {"O": 0.15, "Si": 0.01, "Hf": 0.02, "Eu": 0.02, "Nb": 0.81}, "threshold_shift_V": -0.529, "largest_force_left_eV_per_angstrom": 0.103, "dopants": {"Eu": {"effective_coordination_number": 5.93, "oxygen_bond_angstrom": 2.346, "share_of_its_oxygens_on_Si": 0.4, "share_of_its_oxygens_on_Hf": 0.6}, "Nb": {"effective_coordination_number": 4.92, "oxygen_bond_angstrom": 1.961, "share_of_its_oxygens_on_Si": 0.6, "share_of_its_oxygens_on_Hf": 0.3}}, "Si_O_Si_bridges": 39, "oxygens_on_one_Si": 18, "O_O_bonds": 0}, "structure_from_the_learned_potentials": {"cell_angstrom": [10.5, 10.5, 30.0], "elements": "O O Si O Si Si Si O O O O Si O O O O O O O Si O Si O Si O Si Si O O Si O Si O O O O O Si O O Si O Si Si O O Si O O O O Si Si O O O Si O Si O O O O O O O O Si O Si Si O O O O O Hf O O Hf Hf Hf O O Hf O O O O O Hf O O Hf Hf Hf Hf O O O O O Hf O Hf O O O Hf O O O O O O O Hf Hf Hf Hf Hf O Hf Hf O O O O O O Hf O O Hf O O O Hf O O Hf O O O O O O O O O O O O Eu O O O O Nb O Nb O Eu Eu Eu Nb Nb O", "tags": "101011100100100101101010100100100100001110111010000001001110011101100010112121111111211222211212121111211221211222221111112121111111211112211111111111111111111111111111", "positions_angstrom": [[3.314, 1.385, 10.122], [4.858, 1.587, 7.724], [4.941, 6.768, 9.583], [4.294, 5.002, 6.802], [0.488, 4.087, 11.474], [3.179, 0.408, 11.398], [8.802, 6.423, 17.094], [9.667, 4.363, 6.207], [8.791, 8.791, 8.35], [0.71, 3.254, 12.851], [9.619, 6.216, 7.87], [8.195, 3.984, 6.828], [4.183, 5.709, 10.5], [8.882, 0.385, 5.256], [7.023, 5.058, 6.472], [10.344, 3.252, 10.236], [2.601, 3.229, 5.991], [5.442, 9.357, 16.846], [7.851, 3.194, 10.93], [2.325, 1.642, 6.092], [10.244, 6.783, 16.59], [7.65, 1.052, 6.101], [5.615, 4.653, 14.774], [9.894, 7.629, 8.607], [9.035, 1.097, 9.57], [5.708, 5.776, 7.059], [1.197, 8.036, 6.331], [1.422, 7.256, 12.365], [0.794, 8.129, 7.928], [0.125, 5.529, 6.776], [5.81, 7.81, 10.466], [8.999, 10.402, 8.356], [2.305, 1.253, 7.695], [2.605, 7.418, 14.921], [0.942, 1.291, 5.349], [7.701, 0.554, 7.653], [5.988, 5.991, 8.647], [3.509, 1.893, 8.602], [9.918, 10.257, 13.398], [4.774, 8.152, 12.896], [3.455, 4.813, 11.603], [0.524, 9.231, 5.478], [5.386, 8.896, 11.579], [7.363, 3.814, 12.357], [1.234, 5.368, 14.188], [8.339, 3.732, 8.424], [2.18, 6.565, 13.639], [3.242, 3.494, 8.611], [4.696, 9.592, 7.168], [5.389, 7.23, 6.398], [7.774, 2.646, 6.049], [4.857, 0.524, 6.466], [4.173, 8.086, 7.075], [10.097, 5.43, 11.668], [3.883, 7.493, 8.569], [3.593, 0.827, 5.483], [8.864, 2.769, 9.725], [4.072, 3.419, 12.087], [10.43, 7.006, 11.704], [1.544, 5.079, 7.436], [6.196, 0.616, 5.568], [2.038, 9.783, 14.417], [1.959, 4.629, 11.061], [10.22, 7.541, 10.183], [0.556, 6.672, 5.71], [1.678, 0.363, 12.044], [3.533, 5.8, 12.987], [10.387, 0.167, 5.836], [2.803, 8.039, 6.215], [2.924, 4.26, 7.206], [1.007, 0.196, 13.585], [10.269, 0.291, 7.446], [5.041, 2.65, 21.169], [8.316, 1.049, 21.962], [6.01, 4.481, 22.921], [3.169, 0.544, 19.878], [1.735, 6.228, 23.898], [4.886, 6.227, 21.45], [9.429, 7.836, 12.63], [1.478, 6.918, 20.136], [6.13, 7.442, 16.948], [10.136, 1.355, 16.447], [2.231, 4.294, 16.506], [8.419, 8.039, 21.964], [9.42, 0.979, 23.675], [5.788, 0.767, 18.7], [0.45, 8.553, 19.491], [6.008, 0.981, 22.928], [8.206, 2.729, 24.022], [3.065, 7.979, 23.859], [6.898, 6.234, 22.302], [10.314, 3.472, 15.894], [7.594, 2.765, 20.071], [1.735, 9.725, 23.901], [3.994, 8.039, 22.085], [6.899, 2.73, 22.303], [1.834, 3.86, 18.463], [8.204, 6.223, 24.018], [7.586, 6.337, 20.371], [10.066, 6.271, 20.156], [2.889, 9.388, 17.819], [3.319, 7.919, 20.112], [9.422, 4.48, 23.662], [8.634, 4.982, 17.863], [5.604, 2.805, 19.018], [3.061, 0.977, 23.848], [10.484, 2.721, 22.959], [8.131, 7.661, 17.993], [6.898, 9.731, 22.306], [8.402, 4.412, 21.916], [2.358, 6.457, 22.007], [8.204, 9.725, 24.028], [10.483, 6.227, 22.962], [10.482, 9.725, 22.971], [6.008, 7.981, 22.929], [0.695, 4.474, 24.735], [3.942, 4.354, 21.978], [3.833, 0.924, 21.925], [4.54, 9.644, 18.958], [8.861, 4.61, 19.855], [4.351, 6.109, 19.273], [6.116, 3.042, 16.987], [9.42, 7.979, 23.671], [8.827, 7.917, 19.932], [3.063, 4.481, 23.847], [8.382, 1.77, 15.52], [0.027, 0.679, 20.127], [2.652, 9.708, 22.118], [1.186, 1.928, 17.852], [5.2, 7.346, 15.19], [4.336, 4.097, 16.332], [5.078, 9.712, 21.202], [0.695, 0.979, 24.744], [8.658, 0.947, 19.868], [6.766, 9.671, 12.081], [3.327, 3.145, 14.686], [0.111, 3.808, 19.493], [1.734, 2.726, 23.896], [0.694, 7.974, 24.743], [7.757, 9.684, 20.241], [1.41, 0.11, 18.834], [2.958, 4.729, 20.172], [8.673, 0.982, 17.895], [2.673, 2.683, 22.072], [3.797, 3.165, 18.168], [4.754, 5.868, 17.255], [5.498, 7.781, 18.881], [7.609, 6.268, 15.992], [7.674, 9.498, 14.966], [0.894, 1.495, 14.654], [4.068, 9.619, 10.931], [4.062, 0.762, 12.732], [5.725, 4.713, 19.488], [6.774, 0.702, 16.541], [5.121, 1.059, 15.017], [6.333, 5.093, 12.224], [0.406, 10.055, 17.026], [7.198, 7.364, 13.434], [8.243, 9.177, 13.297], [2.121, 6.227, 18.394], [4.739, 2.3, 13.585], [8.412, 4.166, 13.499], [7.899, 3.915, 15.536], [1.416, 8.054, 16.699], [4.139, 9.346, 14.769], [1.254, 3.562, 14.726], [5.722, 6.376, 13.578], [6.486, 2.555, 13.019]]}, "structure_after_r2SCAN": {"cell_angstrom": [10.5, 10.5, 30.0], "elements": "O O Si O Si Si Si O O O O Si O O O O O O O Si O Si O Si O Si Si O O Si O Si O O O O O Si O O Si O Si Si O O Si O O O O Si Si O O O Si O Si O O O O O O O O Si O Si Si O O O O O Hf O O Hf Hf Hf O O Hf O O O O O Hf O O Hf Hf Hf Hf O O O O O Hf O Hf O O O Hf O O O O O O O Hf Hf Hf Hf Hf O Hf Hf O O O O O O Hf O O Hf O O O Hf O O Hf O O O O O O O O O O O O Eu O O O O Nb O Nb O Eu Eu Eu Nb Nb O", "tags": "101011100100100101101010100100100100001110111010000001001110011101100010112121111111211222211212121111211221211222221111112121111111211112211111111111111111111111111111", "positions_angstrom": [[3.275, 1.392, 10.117], [4.858, 1.587, 7.724], [4.921, 6.743, 9.568], [4.294, 5.002, 6.802], [0.423, 4.063, 11.382], [3.098, 0.398, 11.375], [8.569, 6.336, 16.934], [9.667, 4.363, 6.207], [8.791, 8.791, 8.35], [0.611, 3.189, 12.731], [9.619, 6.216, 7.87], [8.195, 3.984, 6.828], [4.145, 5.675, 10.45], [8.882, 0.385, 5.256], [7.023, 5.058, 6.472], [10.325, 3.223, 10.141], [2.601, 3.229, 5.991], [5.198, 9.204, 16.701], [7.823, 3.12, 10.864], [2.325, 1.642, 6.092], [10.012, 6.686, 16.441], [7.65, 1.052, 6.101], [5.395, 4.301, 14.608], [9.894, 7.629, 8.607], [9.03, 1.058, 9.574], [5.708, 5.776, 7.059], [1.197, 8.036, 6.331], [1.383, 7.205, 12.246], [0.794, 8.129, 7.928], [0.125, 5.529, 6.776], [5.778, 7.796, 10.437], [8.999, 10.402, 8.356], [2.305, 1.253, 7.695], [2.558, 7.348, 14.774], [0.942, 1.291, 5.349], [7.701, 0.554, 7.653], [5.988, 5.991, 8.647], [3.509, 1.893, 8.602], [9.745, 10.266, 13.226], [4.627, 8.075, 12.766], [3.382, 4.74, 11.493], [0.524, 9.231, 5.478], [5.29, 8.888, 11.512], [7.309, 3.711, 12.276], [1.104, 5.342, 14.081], [8.339, 3.732, 8.424], [2.099, 6.486, 13.518], [3.242, 3.494, 8.611], [4.696, 9.592, 7.168], [5.389, 7.23, 6.398], [7.774, 2.646, 6.049], [4.857, 0.524, 6.466], [4.173, 8.086, 7.075], [10.017, 5.393, 11.592], [3.883, 7.493, 8.569], [3.593, 0.827, 5.483], [8.849, 2.726, 9.678], [3.998, 3.343, 11.96], [10.353, 6.968, 11.688], [1.544, 5.079, 7.436], [6.196, 0.616, 5.568], [1.726, 9.633, 14.388], [1.887, 4.608, 10.958], [10.139, 7.564, 10.195], [0.556, 6.672, 5.71], [1.581, 0.292, 11.99], [3.44, 5.697, 12.892], [10.387, 0.167, 5.836], [2.803, 8.039, 6.215], [2.924, 4.26, 7.206], [0.831, 0.135, 13.488], [10.269, 0.291, 7.446], [4.795, 2.516, 21.024], [8.061, 0.935, 21.8], [5.768, 4.364, 22.729], [2.943, 0.424, 19.748], [1.493, 6.11, 23.706], [4.633, 6.118, 21.294], [9.42, 7.742, 12.732], [1.238, 6.816, 19.966], [5.914, 7.315, 16.837], [9.959, 1.313, 16.346], [2.047, 4.209, 16.423], [8.17, 7.927, 21.784], [9.178, 0.862, 23.484], [5.546, 0.628, 18.599], [0.193, 8.453, 19.357], [5.766, 0.864, 22.736], [7.964, 2.612, 23.83], [2.823, 7.862, 23.667], [6.656, 6.116, 22.111], [10.133, 3.388, 15.837], [7.347, 2.656, 19.947], [1.493, 9.608, 23.71], [3.751, 7.921, 21.913], [6.656, 2.613, 22.111], [1.619, 3.759, 18.351], [7.962, 6.106, 23.826], [7.356, 6.23, 20.2], [9.831, 6.163, 19.997], [2.647, 9.317, 17.685], [3.078, 7.82, 19.947], [9.18, 4.362, 23.471], [8.385, 4.906, 17.721], [5.375, 2.67, 18.904], [2.819, 0.86, 23.657], [10.242, 2.604, 22.768], [7.894, 7.567, 17.841], [6.656, 9.614, 22.114], [8.158, 4.307, 21.739], [2.1, 6.376, 21.828], [7.962, 9.608, 23.837], [10.241, 6.109, 22.77], [10.24, 9.608, 22.779], [5.766, 7.864, 22.738], [0.453, 4.357, 24.544], [3.721, 4.223, 21.807], [3.604, 0.805, 21.766], [4.29, 9.515, 18.831], [8.63, 4.516, 19.701], [4.104, 5.992, 19.122], [5.927, 2.939, 16.942], [9.178, 7.862, 23.48], [8.612, 7.812, 19.777], [2.821, 4.364, 23.656], [8.246, 1.601, 15.357], [-0.172, 0.59, 20.025], [2.422, 9.591, 21.952], [1.021, 1.824, 17.77], [5.083, 7.175, 15.041], [4.129, 3.947, 16.25], [4.845, 9.586, 21.031], [0.453, 0.862, 24.553], [8.468, 0.862, 19.758], [6.622, 9.695, 12.049], [3.098, 3.072, 14.585], [-0.135, 3.709, 19.326], [1.492, 2.609, 23.704], [0.452, 7.856, 24.551], [7.574, 9.591, 20.054], [1.189, 0.014, 18.722], [2.711, 4.609, 20.041], [8.508, 1.059, 17.802], [2.44, 2.56, 21.903], [3.574, 3.044, 18.057], [4.577, 5.72, 17.116], [5.254, 7.655, 18.739], [7.377, 6.179, 15.828], [7.558, 9.33, 14.927], [0.736, 1.425, 14.557], [3.989, 9.625, 10.865], [3.93, 0.712, 12.75], [5.44, 4.573, 19.404], [6.621, 0.556, 16.481], [4.974, 1.074, 14.983], [6.255, 4.966, 12.116], [0.144, 10.008, 16.93], [7.075, 7.303, 13.191], [8.128, 9.107, 13.219], [1.934, 6.105, 18.268], [4.692, 2.339, 13.543], [8.328, 4.098, 13.426], [7.718, 3.783, 15.475], [1.177, 8.046, 16.437], [3.953, 9.302, 14.634], [1.101, 3.503, 14.631], [5.596, 6.295, 13.414], [6.448, 2.419, 12.884]]}, "run_times": ["melt and quench of 2 cells with the learned potential PET-MAD, 64 runs (168 atoms): 2,501 to 6,194 s each on 4 vCPUs (AMD EPYC, Intel Xeon).", "r²SCAN relaxation in VASP, 128 runs (168 atoms): 1,434 to 18,487 s each on 16 vCPUs (AMD EPYC, Intel Xeon).", "HSE06 single point in VASP, 4 runs (168 atoms): 1,682 to 2,807 s each on 16 vCPUs (AMD EPYC, Intel Xeon)."]}